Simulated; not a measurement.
{"formula": "CaIn(BO3)2", "space_group": "R-3", "property": "magnetic ground state among collinear orders", "method": {"name": "r²SCAN", "program": "dft", "known_error": "On oxides and halides that come out as metals without a U in our tests, it told rightly whether a magnet has a net moment or is an antiferromagnet in 25 of 44, and gave moments to 32 of 38 that have no magnetic order. Its competing phases and elements may have used any of our builds. Put on one zero, their energies agreed within 0.13 meV per atom in nine of ten, but about one magnetic run in fifty ended in another state."}, "notes": ["The moments are spins alone, and a site's is that within a sphere whose radius is about 0.4 of its atom's shortest bond.", "r²SCAN can give a metal moments that are too large, or that the real one lacks, and can choose the wrong order."], "caution": "Some of these results are doubtful; see the notes after them.", "values": {"magnetic_order": "ferromagnetic", "kind_of_order_is_decided_in_this_method": false, "net_moment_μB_per_formula_unit": 1.0, "magnetisation_T": 0.1, "site_moments_μB": {"O": 0.11}, "spin_polarisation_at_fermi_level_percent": -100, "whole_band_gap_of_the_insulating_spin_eV": 5.15, "list_of_orders": [{"order": "parallel spins", "energy_meV_per_magnetic_atom": 0}, {"order": "no moments", "energy_meV_per_magnetic_atom": 17.7}]}, "structure": {"cell": {"a": 4.917, "c": 16.561}, "sites": [["Ca", "3a", 0, 0, 0], ["In", "3b", 0, 0, 0.5], ["B", "6c", 0, 0, 0.2427], ["O", "18f", 0.0165, 0.2859, 0.2443]], "relaxed_in": "r²SCAN", "starting_structure": "a calculated one from the Alexandria database"}, "ground_state": {"method": "r²SCAN", "program": "dft", "energy_above_hull_meV_per_atom": 107}, "notes_on_the_results": {"notes": ["By their coarse meshes of k-points, the list's energies can be several meV off.", "The polarisation is averaged over about 0.1 eV, and is negative since it favours the minority spin.", "The magnetic order is undecided, since a rougher run with opposed spins, which are slight within the atomic spheres, ended near or below parallel spins and wasn't followed up. The values are for the lowest of the other states.", "No state is clearly lower than this one, of those found from seven collinear starts. The list's distances and energies, per O, are from rougher runs with fewer k-points, on the structure relaxed from parallel spins. With the full k-points, and relaxed only where that promised a gain, the best other state lies 17.5 meV per O higher. One rougher run, whose opposed spins are slight within the atomic spheres, ended 0.7 meV per O above parallel spins, and isn't counted among the other states. So parallel spins may lead by less or not at all.", "It is a half-metal, with its gap in the majority spin. The crystal's carriers and moments are those of holes in its anions' p bands. A functional without exact exchange spreads such holes too far, and so can a hybrid on the same symmetric structure. A real crystal would probably trap them, on single anions or in bonds between two, and not be a magnetic metal."]}}